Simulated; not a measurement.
{"formula": "MgPt3O6", "space_group": "Cmmm", "property": "dielectric response", "method": {"name": "r²SCAN perturbation theory, at 0 K", "program": "dft", "known_error": "In our tests against measurements, in r²SCAN, electronic permittivities over 5, in transition metals' compounds, were typically 16% too high (12 crystals), and static ones under 20 in those compounds were 13% off (10, mostly measured at room temperature)."}, "notes": ["In our tests on crystals that have gaps under 1.5 eV and no Pb or Bi, the electronic permittivity was up to 40% off.", "The indices and the reflectance, at normal incidence, hold well below the gap and above the vibrations, and the polarisability is by Clausius and Mossotti's relation. A single permittivity is a mean over directions, and the single index and the reflectance follow from the mean electronic permittivity. The principal indices are listed lowest first, and the birefringence is their spread.", "Tensors have x along a and y in the plane of a and b, and a Born tensor is that of the atom at its site's listed position, with a row for each direction of the field. An element's sites are numbered in the structure's order.", "The listed frequencies are harmonic, at Γ and transverse, with each degenerate set given once. Stability away from Γ wasn't calculated.", "The values leave out spin–orbit coupling."], "caution": "The crystal's structure or ground state is in some doubt; see the notes after the results.", "values": {"static_permittivity": 14.3, "electronic_permittivity": 10.3, "ionic_permittivity": 4.03, "refractive_index": 3.21, "principal_refractive_indices": [2.916, 2.955, 3.698], "birefringence": 0.781, "reflectance_below_the_gap": 0.276, "electronic_polarisability_Å3_per_formula_unit": 20.2, "static_permittivity_tensor": [[12.3, 0, 0], [0, 12.2, 0], [0, 0, 18.6]], "electronic_permittivity_tensor": [[8.73, 0, 0], [0, 8.51, 0], [0, 0, 13.7]], "born_charges_e": [{"site": "Mg", "mean": 2.23, "tensor": [[1.86, 0, 0], [0, 2.94, 0], [0, 0, 1.89]]}, {"site": "Pt1", "mean": 0.45, "tensor": [[1.84, 0, 0], [0, 0.84, 0], [0, 0, -1.32]]}, {"site": "Pt2", "mean": 3.03, "tensor": [[2.22, 1.5, 0], [0.83, 1.47, 0], [0, 0, 5.41]]}, {"site": "O1", "mean": -1.62, "tensor": [[-2.84, 0, 0], [0, -1.24, 0], [0, 0, -0.77]]}, {"site": "O2", "mean": -1.38, "tensor": [[-0.62, 0.49, 0], [0.45, -1.06, 0], [0, 0, -2.46]]}], "infrared_active_frequencies_cm-1": [142, 147, 148, 176, 216, 225, 240, 276, 410, 439, 531, 543, 618, 631, 705, 733], "permittivity_that_each_adds": [0.75, 0.49, 0.49, 0.17, 0.01, 0.08, 0.0, 0.49, 0.18, 0.04, 0.09, 0.11, 0.4, 0.63, 0.09, 0.02], "other_optical_frequencies_cm-1": [132, 314, 317, 383, 501, 544, 558, 621, 623, 708, 739], "highest_polar_longitudinal_frequency_cm-1": 737}, "structure": {"cell": {"a": 7.094, "b": 9.909, "c": 3.187}, "sites": [["Mg", "2a", 0, 0, 0], ["Pt", "2b", 0.5, 0, 0], ["Pt", "4f", 0.25, 0.25, 0.5], ["O", "4j", 0, 0.1482, 0.5], ["O", "8p", 0.2129, 0.3727, 0]], "relaxed_in": "r²SCAN", "starting_structure": "a calculated one from the Materials Project"}, "ground_state": {"method": "r²SCAN", "program": "dft", "energy_above_hull_meV_per_atom": 0, "magnetic_order": "none"}, "notes_on_the_results": {"notes": ["Of the 4.03 that the ions add to the mean permittivity, 0.75 comes from the vibration at 142 cm⁻¹ (kinetic energy 95% Pt), 0.63 from that at 631 cm⁻¹ (91% O) and 0.49 from that at 147 cm⁻¹ (78% Pt and 16% Mg). The polar vibrations' mean frequency, weighted by what each adds and taken over inverse squares, is 200 cm⁻¹.", "The lowest optical vibration's kinetic energy is 92% Pt, and the highest one's 100% O.", "The structure's symmetry forbids piezoelectricity.", "The remaining notes are on the crystal's structure and ground state.", "In our tests on compounds of Rh, Ir, Pd, Pt or Au with oxygen or a halogen, so narrow a gap in r²SCAN was typically 45 to 65% narrower than HSE06's, which may itself be too wide."]}, "run_times": {"this_property": ["r²SCAN DFPT Γ-point phonons, permittivity and Born charges with their ground state (10 atoms, 336 k-points, 1,344-point k-mesh for the field's response in a reduced basis): 13 min on 16 vCPUs (Intel Xeon)."]}}